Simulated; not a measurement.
{"formula": "SrMn5Cl12", "space_group": "C2/m", "property": "relaxed structure and formation energy", "method": {"name": "r²SCAN+U+rVV10 (U = 1.7 eV on Mn)", "program": "dft", "known_error": "On oxides and halides with a U in our tests, it missed measured formation enthalpies by 0.03 eV per atom and volumes by 2% on average. Its competing phases and elements may have used any of our builds. Put on one zero, their energies agreed within 0.13 meV per atom in nine of ten, but about one magnetic run in fifty ended in another state."}, "notes": ["A learned potential took the relaxation's first steps, and DFT finished it. No distortion of lower symmetry was looked for, except any that an order of spins or orbitals brings, so the crystal may be unstable against one.", "The hull is built from a list of measured and predicted phases of these elements, in the same method. Most of those were relaxed by a learned potential and then loosely by DFT, which in a few left the potential's cell as it was.", "The energies of the metals with a U, and of O₂, F₂ and Cl₂, each have a shift that is fitted to measured formation enthalpies.", "A label such as Mn1 counts that element's sites, in the structure's order.", "Our list of phases has no other structure of this formula, so none was compared.", "In our tests on five chlorides and bromides, the gap in r²SCAN with a U was up to 1.5 eV too narrow.", "r²SCAN+U+rVV10 can choose the wrong magnetic order, or give one to a crystal that really has none."], "caution": "Some of these results are doubtful; see the notes after them.", "values": {"formation_energy_eV_per_atom": -1.802, "energy_above_hull_meV_per_atom": 36, "band_gap_eV": 3.96, "density_g_per_cm3": 3.02, "volume_Å3_per_atom": 24.08, "magnetic_order": "ferrimagnetic", "kind_of_order_is_decided_in_this_method": false, "net_moment_μB_per_formula_unit": 5.0, "dimensions_of_bonding": 2, "is_polar": false, "nearest_neighbours_Å": {"Mn–Cl": 2.54, "Sr–Cl": 2.84}, "neighbours": {"Sr": "6 Cl at 2.84 Å [SrCl₆ octahedron, angles 84 to 96°]", "Mn1 and Mn3": "6 Cl at 2.56 to 2.59 Å [MnCl₆ octahedron, angles 84 to 96°]", "Mn2": "6 Cl at 2.54 Å [MnCl₆ octahedron, angles 83 to 97°]", "Cl1 and Cl3": "3 Mn at 2.56 to 2.59 Å", "Cl2 and Cl4": "2 Mn at 2.54 Å (97° apart) and 1 Sr at 2.84 Å"}, "shortest_distances_of_other_pairs_Å": {"Mn–Mn": 3.79, "Sr–Mn": 3.79}, "lowest_mixture_of_other_formulas": [{"formula": "MnCl2", "space_group": "R-3m", "share_of_atoms": 0.75, "formation_energy_eV_per_atom": -1.635, "structure_is_from": "the Materials Project"}, {"formula": "Sr2MnCl6", "space_group": "P2_1/c", "share_of_atoms": 0.25, "formation_energy_eV_per_atom": -2.447, "structure_is_from": "Alexandria"}], "energy_above_that_mixture_meV_per_atom": 36}, "structure": {"cell": {"a": 6.573, "b": 11.384, "c": 11.789, "beta": 100.71}, "sites": [["Sr", "2a", 0, 0, 0], ["Mn", "2d", 0, 0.5, 0.5], ["Mn", "4g", 0, 0.3333, 0], ["Mn", "4h", 0, 0.1666, 0.5], ["Cl", "4i", 0.1263, 0, 0.3821], ["Cl", "4i", 0.3285, 0, 0.8739], ["Cl", "8j", 0.1289, 0.3339, 0.3849], ["Cl", "8j", 0.2274, 0.1853, 0.1262]], "relaxed_in": "r²SCAN+U+rVV10 (U = 1.7 eV on Mn)", "before_relaxation": {"source": "a calculated one from the Alexandria database", "space_group": "C2/m", "cell": {"a": 6.604, "b": 11.454, "c": 13.107, "beta": 90.26}, "sites": [["Sr", "2a", 0, 0, 0], ["Mn", "2d", 0, 0.5, 0.5], ["Mn", "4g", 0, 0.3333, 0], ["Mn", "4h", 0, 0.1667, 0.5], ["Cl", "4i", 0.1655, 0, 0.3973], ["Cl", "4i", 0.3723, 0, 0.8885], ["Cl", "8j", 0.1662, 0.3335, 0.3978], ["Cl", "8j", 0.188, 0.1866, 0.1115]]}}, "notes_on_the_results": {"notes": ["Through its 6 Cl, Sr shares edges with 6 Mn. Through their 6 Cl, Mn1 and Mn3 each share edges with 6 Mn. Through its 6 Cl, Mn2 shares edges with 3 Sr and 3 Mn.", "The strongest bonds, judged by their lengths, form layers, and the shortest contact between those is Cl–Cl at 3.64 Å.", "The formation energy is relative to fcc Sr (ferromagnetic in r²SCAN+rVV10, unlike the real metal; the moments lower that metal by about 8 meV per Sr atom), Mn's fitted energy and Cl₂'s fitted energy.", "The magnetic order is undecided, since the lowest states are too close to rank with confidence.", "Occupations of the d shells' natural orbitals, out of 1 for each spin, with U = 1.7 eV on Mn: Mn1, majority 1.00 × 5 and minority 0.09 × 2, 0.02 × 3; Mn2, majority 1.00 × 5 and minority 0.10 × 2, 0.03 × 2, 0.02; Mn3, majority 1.00 × 5 and minority 0.09 × 2, 0.02 × 3.", "Whether the band gap is direct is left open, since the calculated cell is nearly 3 copies of a smaller one, whose bands it folds together."]}, "run_times": {"relaxation_and_ground_state": ["The learned potential PET-OMat, first guess at the structure, which DFT may not use (18 atoms): 10 s on 4 vCPUs (AMD EPYC).", "r²SCAN+U+rVV10 single point, 2 runs (18 atoms, 24 k-points, spin-polarised): 10 s (light settings) and 29 s on 4 vCPUs.", "r²SCAN+U+rVV10 single point (72 atoms, 6 k-points, spin-polarised, light settings): 3 s on one H100 GPU.", "r²SCAN+U+rVV10 relaxation, 3 runs (18 atoms, spin-polarised): from 4 s (96 k-points, 2 steps) to 6 s (24 k-points, 9 steps) on one H100 GPU, summing to 13 s.", "r²SCAN+U+rVV10 relaxation, 2 runs (18 atoms, spin-polarised, 2 steps): 7 s (24 k-points) and 29 s (108 k-points) on 16 vCPUs (AMD EPYC).", "r²SCAN+U+rVV10 single point, 39 runs (spin-polarised, light settings): from 7 s (18 atoms, 24 k-points) to 27 s (36 atoms, 36 k-points) on 16 vCPUs, summing to 8.3 min.", "r²SCAN+U+rVV10 relaxation (36 atoms, 48 k-points, spin-polarised, 2 steps): 41 s on 16 vCPUs (AMD EPYC).", "r²SCAN+U+rVV10 single point with band energies (18 atoms, 96 k-points, bands at 77 k-points, spin-polarised): 28 s on 16 vCPUs (AMD EPYC).", "r²SCAN+U+rVV10 single point with band energies (18 atoms, 96 k-points, bands at 63 k-points, spin-polarised): 88 s on 4 vCPUs (AMD EPYC 9R45).", "r²SCAN+U+rVV10 single point with band energies (18 atoms, 96 k-points, bands at 30 k-points, spin-polarised): 3 s on one H100 GPU.", "Together these used 2.8 vCPU-hours and 20 s of an H100."]}}